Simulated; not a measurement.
{"formula": "AlAm3O5", "space_group": "I4/mcm", "property": "magnetic ground state among collinear orders", "method": {"name": "r²SCAN", "program": "dft", "known_error": "On compounds of Ce, Yb and the actinides in our tests, it told rightly whether a magnet has a net moment or is an antiferromagnet in 29 of 41, and gave moments to 30 of 43 that have no magnetic order."}, "notes": ["The moments are spins alone, and a site's is that within a sphere whose radius is about 0.4 of its atom's shortest bond.", "A label such as Am1 counts that element's sites, in the structure's order.", "The values with spin–orbit coupling rest on a further run, with no atom moved and the spins started along c. All the others leave it out.", "The polarisation is averaged over about 0.1 eV.", "Nearly all the compounds of Am from which the hull is built are copies of like elements' compounds, so a missing competing phase is likelier than usual.", "A partly filled 5f shell has several states in r²SCAN, and a calculation can end in one that is up to 0.1 eV per atom above the lowest, with another gap and another ranking of the magnetic orders. In our tests, r²SCAN's volumes for metals with moments on americium ran from 4 to 15% too large. In our tests against measurement, r²SCAN bound trivalent americium too weakly, by about 0.8 eV for each Am atom, and tetravalent by 0.4. So it can make americium divalent where it really isn't.", "The moments on americium are the spins alone, without the orbital moment. In trivalent americium, the usual kind, the orbital moment cancels the spin, so americium may really have no moment.", "Without a U, r²SCAN can turn an insulating oxide or halide with moments into a metal.", "r²SCAN can give a metal moments that are too large, or that the real one lacks, and can choose the wrong order."], "caution": "Some of these results are doubtful; see the notes after them.", "structure": {"cell": {"a": 6.689, "c": 11.157}, "sites": [["Al", "4b", 0, 0.5, 0.25], ["Am", "4a", 0, 0, 0.25], ["Am", "8h", 0.1776, 0.6776, 0], ["O", "4c", 0, 0, 0], ["O", "16l", 0.1442, 0.6442, 0.3492]], "relaxed_in": "r²SCAN", "starting_structure": "a guess, made by putting other elements into another crystal's structure, with its cell estimated from like compounds, by learned potentials and a fit to DFT's volumes"}, "values": {"magnetic_order": "ferromagnetic", "kind_of_order_is_decided_in_this_method": true, "net_moment_μB_per_formula_unit": 20.0, "magnetisation_T": 1.87, "site_moments_μB": {"Am1": 6.4, "Am2": 5.83, "O1": -0.08}, "spin_polarisation_at_fermi_level_percent": 100, "whole_band_gap_of_the_insulating_spin_eV": 5.27, "with_spin_orbit": {"sizes_of_spin_moments_μB": {"Am": {"from": 5.64, "to": 6.21}}, "net_spin_moment_μB_per_formula_unit": 19.55}, "without_it_on_the_same_k_points": {"sizes_of_spin_moments_μB": {"Am": {"from": 5.83, "to": 6.4}}, "net_spin_moment_μB_per_formula_unit": 20.0}, "list_of_orders": [{"order": "parallel spins", "energy_meV_per_magnetic_atom": 0}, {"order": "spins opposed in none of the Am2–Am2 pairs at 3.36 Å, half of the Am1–Am2 pairs at 3.72 Å, none of the Am1–Am1 pairs at 4.73 Å, none of the Am2–Am2 pairs at 4.92 Å, half of the Am1–Am2 pairs at 5.45 Å and all of the Am1–Am1 pairs at 5.58 Å", "energy_meV_per_magnetic_atom": 7.6}, {"order": "spins opposed in none of the Am2–Am2 pairs at 3.36 Å, half of the Am1–Am2 pairs at 3.72 Å, all of the Am1–Am1 pairs at 4.73 Å, none of the Am2–Am2 pairs at 4.92 Å, half of the Am1–Am2 pairs at 5.45 Å and none of the Am1–Am1 pairs at 5.58 Å", "energy_meV_per_magnetic_atom": 8.5}]}, "ground_state": {"method": "r²SCAN", "program": "dft", "energy_above_hull_meV_per_atom": 53}, "notes_on_the_results": {"notes": ["By their coarse meshes of k-points, the list's energies can be several meV off.", "The pairs that O bridges at over 140° are Am–O–Am at 4.92 to 5.58 Å (160 to 180°).", "This is the lowest state found from 13 collinear starts. The list's distances and energies, per Am, are from rougher runs with fewer k-points, on the structure relaxed from parallel spins. With the two compared states relaxed and with the full k-points, the best other state lies 5.5 meV per Am higher. The list leaves out further states, from +9.9 up.", "It is a half-metal, with its gap in the minority spin. DFT can miss strong correlation in the 5f bands of americium, so the real states at the Fermi level may be quite different.", "Spin–orbit coupling takes the ground state's density of states at the Fermi level from 0.64 to 0.83 per eV per atom. So large a change may come from a sharp peak, and is then unreliable."]}}